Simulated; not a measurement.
{"formula": "MgCuAs", "space_group": "P4/nmm", "property": "point defect", "of": {"defect": "C on As's site"}, "method": {"name": "r²SCAN supercell at one k-point, searched from several starting structures in PBEsol, corrected for its size, and set against HSE06's band edges", "program": "VASP 6.6.1, with our DFT code for the band edges and the permittivity, and pydefect 0.10.1 for the correction", "known_error": "Twenty-four acceptors' levels were 0.26 eV from measured ones on average, and mostly too deep; formation energies were 0.5 eV off for Schottky and Frenkel pairs, nearly all in halides, and a like calculation of neutral oxygen vacancies was 0.8 eV off."}, "notes": ["Charges from +1 to −1 were calculated, in a supercell of 48 atoms whose images lie 10.1 Å apart. There, at one mean-value k-point, away from Γ, VASP relaxed eight defect structures with PBEsol, and then, with r²SCAN, the best at each charge that the defect held. A relaxation stops, often at its first step in the second functional, once it is predicted to gain under 4 meV more in the first or 8 meV in the second, and that gain is counted. One that runs out of steps may have up to 50 meV left. The size correction (after Kumagai and Oba) uses a static permittivity of 22 to 26 by axis, from our DFT code's perturbation theory with r²SCAN. That functional gives this crystal a direct gap of only 0.12 eV, so the permittivity is a rough one, from a coarse k-mesh that avoids the points of high symmetry.", "Aligned by the mean electrostatic potential, HSE06's valence-band top lies 0.32 eV below r²SCAN's, and its conduction-band bottom 0.18 eV below r²SCAN's, whose gap is 0.10 eV with the supercell's settings. Unless it is said below, a deep level stays put while those edges move, so its depth changes by that edge's shift.", "Only the nearest neighbours are listed, so longer bonds may be left out.", "The remaining notes are on the crystal's structure and ground state.", "A real form can lie above another if it is made at high pressure or temperature. DFT can also misrank two forms, as r²SCAN puts rutile above anatase, and hcp Co above bcc."], "caution": "The crystal's structure or ground state is in some doubt; see the notes after the results.", "structure": {"origin_choice": 2, "cell": {"a": 3.961, "c": 6.266}, "sites": [["Mg", "2c", 0.25, 0.25, 0.3209], ["Cu", "2a", 0.75, 0.25, 0], ["As", "2c", 0.25, 0.25, 0.7466]], "relaxed_in": "r²SCAN", "starting_structure": "a calculated one from the Materials Project"}, "values": {"host_band_gap_eV": 0.23, "stable_charges": [0, -1], "transition_levels": [{"charges": "0/-1", "above_valence_band_eV": 0.01, "below_conduction_band_eV": 0.22, "kind": "shallow acceptor"}], "formation_energy_with_fermi_level_at_valence_band_top_eV": {"0": 3.44, "-1": 3.45}, "formation_energy_with_fermi_level_in_mid_gap_eV": 3.33, "growth_for_these_energies": {"favours_the_defect": "most", "chemical_potentials_from_elements_at_0_K_eV": {"C": 0.0, "As": -0.06}, "in_equilibrium_with": ["the phases into which the crystal would decompose, in its place", "elemental C", "solid Mg₃As₂ from the Materials Project", "solid MgAs₄ from the Materials Project"]}}, "ground_state": {"method": "r²SCAN", "program": "our DFT code", "energy_above_hull_meV_per_atom": 22, "magnetic_order": "none"}, "notes_on_the_results": {"notes": ["The level (0/−1) is shallow: no deeper state of its hole was found by a search that began in PBEsol, and a hydrogen-like model with a calculated band mass of 0.26 free-electron masses binds it by under 0.01 eV.", "At a charge of −1, it has 4 Cu at 2.34 Å and 5 Mg at 2.38 to 2.56 Å, where As had 4 Cu at 2.54 Å and 5 Mg at 2.67 to 2.83 Å.", "These energies put the crystal 22 meV per atom above its competing phases of other formulas, which is within the functional's error, so it is taken as level with them, which narrows the chemical potentials' range or fixes them.", "The remaining notes are on the crystal's structure and ground state.", "Another structure of this formula, in space group Pnma, lies 7 meV per atom below the crystal.", "In r²SCAN, a gap as narrow as this crystal's is often half the real one, or less."]}, "run_times": {"this_property": ["Our DFT code, r²SCAN single point (6 atoms, 96 k-points): 6 s on 4 vCPUs (AMD EPYC).", "Our DFT code, HSE06 single point with band energies, 2 runs (6 atoms, 245 k-points, bands at 5 k-points): 74 s to 1.7 min each on 16 vCPUs (AMD EPYC).", "Our DFT code, r²SCAN single point with band energies (6 atoms, 216 k-points, bands at 4 k-points): 7 s on 4 vCPUs (AMD EPYC).", "Our DFT code, r²SCAN DFPT permittivity and Born charges with their ground state (6 atoms, 108 k-points): 3.4 min on 4 vCPUs (AMD EPYC).", "Our DFT code, r²SCAN DFPT Γ-point phonons with their ground state (6 atoms, 108 k-points): 4.2 min on 4 vCPUs (AMD EPYC).", "pydefect, finite-size charge corrections, 7 runs: 2 s each on 4 vCPUs (AMD EPYC), summing to 14 s.", "Its runs, timed or not, include those on the perfect crystal, and any on an element, but not those behind its hull of competing phases."]}}